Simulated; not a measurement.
{"step": "Rh(C2H4)2(acac)* → Rh(C2H4)2* + acac*", "covered_by": "C2H5*, 8 in the cell, or 5.1 a nm²", "abbreviations": {"acac": "acetylacetonate, C5H7O2"}, "face": "Rh(111)", "about": "Part of a network of reactions for the thermal atomic layer deposition of Rh on itself. The slab was cut from the crystal at rev-vdW-DF2's lattice (a = 3.811 Å), and is 6.6 Å thick, with its lowest 50% of atoms held. In rev-vdW-DF2's tests of this slab with Cl, CO and an adatom, a finer k-mesh than the energies' moved an energy of adsorption by up to 0.01 eV (0.6%), a wider cell (where the site was the same) by 0.04 eV (2.1%), and more held layers by 0.06 eV (3.0%), where the percentages are of those energies' mean size. The clean slab has no moment in rev-vdW-DF2, but r²SCAN+rVV10 has a magnetic state that is 3 meV an atom lower, which isn't used.", "method": "Plane-wave PAW DFT in our DFT code. rev-vdW-DF2 made the structures and vibrations, from starts that learned potentials proposed, and r²SCAN+rVV10, optB88-vdW and RPBE are single points on those structures. optB88-vdW is close kin to rev-vdW-DF2, so their agreement shows little. RPBE has no dispersion, so it binds large fragments too weakly, to the slab and to each other. A star marks what is adsorbed. Energies are electronic, with no zero-point energy unless they say so. PET-MAD ran with D3 dispersion. The slab is Rh100, with its lowest 50 atoms held, in a cell of 1.57 nm² by 27.5 Å, with a dipole correction. Its k-mesh is 2×2 shifted for structures and 3×3 for energies, which are extrapolated from a Gaussian smearing of 0.2 eV. Each energy had a search for lower electronic states. rev-vdW-DF2's also tested for a magnet, and the other methods have spin only where it found one. In a bond or a structure the slab's atoms are marked (s) and the layer's (l), and z is from the slab's highest atom under the layer alone. Atoms count as bonded within 1.22 times the sum of their covalent radii plus 0.1 Å, and hollows of different stacking aren't told apart. Wavenumbers are with the slab held still, so by the reduced mass the stretch of a bond to one of its atoms is too low, by up to about half where that atom is much the lighter. The layer is held still too, so the stretch of a heavy atom's bond to one of its light atoms can be several times too low. The layer's copies are spectators, and whatever the equation names is added to them. Every structure has that same count, which stay whole on the slab but are arranged anew, and its energy is taken against the layer alone, as its own search arranged it, which needn't be the lowest way. What is added can squeeze the spectators into the rest of a small cell, which can cost more than on a wide face at this coverage. Only a metal atom that is added, bare or in a complex, may bond to spectators, and not if one of its ligands is their like. Any other bond to one counts as another species, and so as another step. Whether such a layer would form, or last at a process's temperature, isn't tested here. Each reactant and product is at its lowest found, in a cell of its own with the whole layer. But Rh(C2H4)2(acac)* was sought by landing the free molecule, so a lower form may lie behind a barrier. A path may pass through such a form, and the values still count from the given one.", "the_layer_alone_in_rev-vdW-DF2": {"copies_by_their_bonds": {"C to 1 Rh": 6, "C to 2 Rh; H to 1 Rh": 2}}, "search": "The learned potential PET-MAD began 32 scans, tried tops in 80 further arrangements of the spectators, and refined the lowest. DFT tried 3 of its lowest paths, and a lower one may exist. Moves between sites, of the spectators too, are taken to be faster than the step.", "known_errors": ["Against 15 barriers of small molecules on Ru, Rh, Ir and NiAl, derived from measurements (three are those of functionals that match molecular beams, one of them RPBE), the mean absolute error was 0.41 eV (46% of the mean size) in rev-vdW-DF2, 0.50 (55%) in r²SCAN+rVV10, 0.35 (39%) in optB88-vdW and 0.16 (18%) in RPBE. On average rev-vdW-DF2 put the 7 from the gas 0.56 eV (77%) too low, the 5 splittings on the surface 0.29 eV (31%) too low and the 3 recombinations 0.28 eV (22%) too high. In rev-vdW-DF2, 29 differences between them of over 0.2 eV (0.87 on average) were 58% off, and 86% had the right sign. So rev-vdW-DF2 missed our pass mark (0.2 eV and 25%, with differences under 50% off and 85% right in sign). RPBE met it. Trends between faces are barely tested. No measured case had a halogen, a precursor or a large ligand, or was on Mo or a silicide.", "In all 26 whole reactions that were checked against tabulated enthalpies (of metal halides, carbonyls and RuO₄), all four methods put the way from the gaseous precursor to the film too far uphill, by a mean 1.6 to 1.9 eV a molecule (47% to 57% of the mean size). Their spread doesn't show this error, and how it's shared among the steps is unknown.", "That check is of clean faces. Among spectators only two values were checked, water's binding among O on Ru and CO's barrier to burning among O on Rh (with 0.44 of a layer, against the measured 0.5), and the mean absolute error was 0.18 eV (20% of the mean size) in rev-vdW-DF2, 0.33 (37%) in r²SCAN+rVV10, 0.18 (21%) in optB88-vdW and 0.27 (30%) in RPBE. These are too few for a pass.", "A lower arrangement may exist. A fragment that is no step's reactant has seldom had such a start.", "Of 161 random states and tops on covered faces, a search twice as long from another seed found one lower by over 0.1 eV for 29 (18%), by 1.12 eV at most, and only a higher one for 25. It found one for 1 of the 2 that had none.", "In 14 random cases with no spin in the narrower cells, VASP's r²SCAN+rVV10 gave the saddles' heights over their two ends within 0.008 eV of this program's on average (1.0% of their mean size), and 0.04 eV at worst."], "outcome": "The top is a saddle that was converged on DFT's forces, with a negative curvature along its mode. DFT relaxations from its two sides gave the structures before and after it. Those could stop at 0.05 eV/Å, so either may be a shelf and no true minimum. It's the highest point of a path of several stages, not all of which DFT followed.", "top_above_the_reactants_eV": {"covered": {"rev-vdW-DF2": 2.69, "r²SCAN+rVV10": 2.55, "optB88-vdW": 2.83, "RPBE": 4.04, "range": "1.49 eV, 49% of their mean size (0.28 eV without RPBE)"}, "clean": {"rev-vdW-DF2": 0.45, "r²SCAN+rVV10": 0.56, "optB88-vdW": 0.45, "RPBE": 0.38}}, "top_above_the_free_molecule_eV": {"covered": {"rev-vdW-DF2": 2.0, "r²SCAN+rVV10": 1.76, "optB88-vdW": 1.87, "RPBE": 4.42, "range": "2.66 eV, 106% of their mean size (0.24 eV without RPBE)", "signs": "agree"}, "clean": {"rev-vdW-DF2": -2.02, "r²SCAN+rVV10": -2.56, "optB88-vdW": -2.03, "RPBE": 0.85}}, "rise_of_the_top_from_the_clean_face_eV": {"rev-vdW-DF2": 4.02, "r²SCAN+rVV10": 4.32, "optB88-vdW": 3.9, "RPBE": 3.57, "range": "0.75 eV, 19% of their mean size (0.42 eV without RPBE)", "signs": "agree"}, "rates": {"about": "By transition-state theory, at kT/h over the highest in free energy of the top and the two sides, with no tunnelling, diffusion or count of equivalent paths. Where two fragments meet, a constant is per site, and is to be multiplied by both coverages. The adsorbate's atoms vibrate harmonically on a rigid slab, with imaginary modes and those under 50 cm⁻¹ raised to that, which understates the entropy of what is loosely bound. They leave out the layer's own vibrations and the entropy of its arrangements. The products apart have no energy here, so no rise to them is counted.", "°C": [200, 300, 400], "forward": {"rev-vdW-DF2_zero_point_change_to_the_top_eV": -0.09, "rev-vdW-DF2_prefactor_over_the_top_at_300_°C_per_s": "8.5e+12", "log10_rate_constant_per_s": {"rev-vdW-DF2": [-14.8, -9.9, -6.5], "r²SCAN+rVV10": [-13.3, -8.7, -5.4], "optB88-vdW": [-16.3, -11.2, -7.5], "RPBE": [-29.1, -21.7, -16.5], "range": [15.8, 13.0, 11.1], "range_without_RPBE": [3.0, 2.5, 2.1]}}, "from_the_gas": {"about": "Of an ideal gas that is trapped at every collision, and then either leaves or takes this step, on 15 sites a nm². It assumes a free way to where the path begins, which may be a ready hole in the layer, so the real chance may be orders of magnitude lower.", "collisions_per_site_and_s_at_10_Pa": [5000.0, 4600.0, 4200.0], "log10_chance_per_collision_if_the_way_in_is_free": {"rev-vdW-DF2": [-25.9, -22.1, -19.4], "r²SCAN+rVV10": [-23.4, -20.0, -17.6], "optB88-vdW": [-24.5, -21.0, -18.4], "RPBE": [-51.8, -43.4, -37.6], "range": [28.4, 23.4, 20.0], "range_without_RPBE": [2.5, 2.1, 1.8]}}}, "in_rev-vdW-DF2": {"apart": {"Rh(C2H4)2(acac)*": "it lies clear of the slab"}, "along_the_path": {"before": {"eV_against_the_top_on_the_structures_mesh": -1.06, "parting_Rh1–O19_Å": 2.03, "bonded": "it lies clear of the slab; Rh to a spectator's C; Rh to a spectator's H"}, "top": {"eV_against_the_top_on_the_structures_mesh": 0.0, "parting_Rh1–O19_Å": 2.67, "bonded": "Rh to 1 Rh; Rh to a spectator's H"}, "after": {"eV_against_the_top_on_the_structures_mesh": -0.57, "parting_Rh1–O19_Å": 4.01, "bonded": "Rh to 1 Rh; Rh to a spectator's C; Rh to a spectator's H (×2)"}}, "at_the_top": {"bonds_to_the_slab_Å": {"Rh1–Rh(s)": [2.98]}, "own_bonds_Å": {"Rh1–C2": 2.15, "Rh1–C5": 2.14, "C2–C5": 1.41, "Rh1–C8": 2.12, "Rh1–C11": 2.09, "C8–C11": 1.41, "C14–C18": 1.53, "C18–O19": 1.27, "C18–C20": 1.41, "C20–C22": 1.43, "C22–C23": 1.52, "C22–O27": 1.25}, "bader_charge_e": -0.24, "bader_charges_e": {"Rh1": 0.47, "C2": -0.07, "C5": -0.08, "C8": -0.09, "C11": -0.07, "C14": 0.0, "C18": 0.81, "O19": -1.13, "C20": -0.11, "C22": 0.87, "C23": -0.0, "O27": -1.14}, "work_function_eV": {"the_layer_alone": 4.28, "with_it": 4.51}, "wavenumbers_cm-1": "75i 31 37 47 56 60 65 80 82 99 117 138 140 146 161 179 192 205 222 269 350 368 394 423 432 474 487 546 606 636 651 686 741 794 806 847 888 898 899 910 954 972 973 980 991 993 1003 1168 1176 1178 1194 1214 1220 1328 1331 1376 1395 1420 1423 1426 1428 1447 1465 1474 1494 1563 2810 2943 2948 3003 3003 3006 3013 3032 3034 3043 3078 3087 3094 3114 3128", "to_the_nearest_spectators_Å": ["Rh1–H(l) 1.92", "O27–H(l) 2.10", "H6–H(l) 2.27"], "structure_Å": "Rh1 0.00 0.00 2.89; C2 0.84 0.35 4.83; H3 0.12 0.10 5.61; H4 1.17 1.39 4.84; C5 1.57 -0.66 4.18; H6 2.56 -0.44 3.75; H7 1.43 -1.71 4.46; C8 -0.66 -2.01 2.79; H9 0.13 -2.73 3.01; H10 -1.19 -2.18 1.84; C11 -1.33 -1.31 3.82; H12 -2.33 -0.92 3.65; H13 -1.07 -1.49 4.86; C14 -3.11 1.25 5.93; H15 -3.28 1.41 7.00; H16 -3.97 1.64 5.38; H17 -3.05 0.17 5.74; C18 -1.84 1.93 5.43; O19 -1.53 1.75 4.20; C20 -1.15 2.72 6.37; H21 -1.58 2.74 7.37; C22 0.03 3.52 6.18; C23 0.56 4.26 7.40; H24 0.72 5.32 7.14; H25 -0.09 4.19 8.28; H26 1.55 3.84 7.66; O27 0.65 3.66 5.11; Rh(s) 0.22 -0.47 -0.05; H(l) 0.59 1.73 2.31; H(l) -0.62 3.71 3.43; H(l) 4.24 -0.70 2.24"}}, "notes": ["Rh(C2H4)2(acac)* is bound differently on the clean face (Rh to 2 Rh; C to 1 Rh (×3); O to 1 Rh (×2)), so the two faces' values are of unlike states.", "The two faces' tops are bound in unlike ways, so their difference includes a change of path.", "In RPBE the reactant lies above the free molecule at this structure, so barriers and rates from that state mean little there."], "doubts": ["Some of these results are doubtful; see the notes after them."], "notes_on_the_results": {"doubts": ["On PET-MAD 12 of 112 starts of Rh(C2H4)2(acac)* on the clean face broke up, so it may split as it lands. Its state is only the lowest that stayed whole."]}, "run_times": ["a search for a fragment's layers with the learned potential PET-MAD (212 atoms): 8,177 s on 16 vCPUs (AMD EPYC).", "anneals by molecular dynamics, and relaxations with a learned potential, and not DFT (156 atoms): 129 s on one shared H100.", "relaxations with a learned potential, and not DFT (156 atoms): 2 s on one shared H100.", "rev-vdW-DF2 relaxation of a slab in our DFT code, 4 runs (156 atoms): 274 to 561 s each on 16 vCPUs (AMD EPYC).", "rev-vdW-DF2 single point on a slab in our DFT code, with a search for lower electronic states, 3 runs (156 to 183 atoms): 95 to 4,016 s each on 16 vCPUs (AMD EPYC, Intel Xeon).", "a search for a fragment's poses with the learned potential PET-MAD (127 atoms): 2,050 s on 16 vCPUs (AMD EPYC).", "a search for a step's saddles with the learned potential PET-MAD, 2 runs (127 to 183 atoms): 3,123 to 5,988 s each on 16 vCPUs (AMD EPYC, Intel Xeon).", "a search for a fragment's poses among spectators with the learned potential PET-MAD (183 atoms): 2,463 s on 16 vCPUs (Intel Xeon).", "rev-vdW-DF2 search for a saddle and its ends in our DFT code, with the learned potential PET-MAD choosing the steps (183 atoms): 4,392 s on 16 vCPUs (AMD EPYC).", "a run of our DFT code that needed more memory (156 atoms): 1,095 s on 16 vCPUs (AMD EPYC).", "rev-vdW-DF2 single point on a slab in our DFT code, with a search for lower electronic states (156 atoms): 807 s on 32 vCPUs (Intel Xeon).", "r²SCAN+rVV10 single point on a slab in our DFT code, with a search for lower electronic states, 2 runs (156 to 183 atoms): 503 to 571 s each on 16 vCPUs (AMD EPYC).", "optB88-vdW single point on a slab in our DFT code, with a search for lower electronic states, 2 runs (156 to 183 atoms): 146 to 188 s each on 16 vCPUs (AMD EPYC).", "RPBE single point on a slab in our DFT code, with a search for lower electronic states, 2 runs (156 to 183 atoms): 116 to 241 s each on 16 vCPUs (AMD EPYC, Intel Xeon).", "rev-vdW-DF2 force constants of an adsorbate by finite differences in our DFT code, 5 runs (183 atoms): 1,283 to 4,312 s each on 16 vCPUs (AMD EPYC, Intel Xeon)."]}